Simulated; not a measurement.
{"formula": "ZrRhPdGa", "space_group": "I-4m2", "property": "plasma frequency and Fermi velocity", "method": {"name": "r²SCAN", "program": "The DFT code and BoltzTraP2 26.3.1", "known_error": "In our tests on 28 metals, its plasma frequencies missed the measured ones by 13% in the median and were mostly too high, most of all in the magnets Fe and FeSn, at 1.7 and 2.6 times the measured."}, "notes": ["BoltzTraP2 interpolated the bands from 1881 irreducible k-points. The sums over the Fermi surface are at 300 K, without spin–orbit coupling. The plasma frequency is Drude's, unscreened. All electrons are taken to have one mean free path λ, which isn't calculated. Correlations that make electrons heavier are left out."], "values": {"plasma_frequency_eV": 1.66, "rms_fermi_velocity_1e5_m_per_s": 3.67, "resistivity_times_mean_free_path_1e-16_ohm_m2": 72.4, "lowest_plasma_frequency_eV": 1.54, "highest_plasma_frequency_eV": 1.87, "resistivity_times_mean_free_path_along_best_axis_1e-16_ohm_m2": 53.6, "resistivity_times_mean_free_path_along_worst_axis_1e-16_ohm_m2": 87.9}, "structure": {"cell": {"a": 4.103, "c": 7.54}, "sites": [["Zr", "2a", 0, 0, 0], ["Rh", "2c", 0, 0.5, 0.25], ["Pd", "2d", 0, 0.5, 0.75], ["Ga", "2b", 0, 0, 0.5]], "relaxed_in": "r²SCAN", "starting_structure": "a calculated one from the Alexandria database"}, "ground_state": {"method": "r²SCAN", "program": "dft", "energy_above_hull_meV_per_atom": 40, "magnetic_order": "none"}, "notes_on_the_results": {"notes": ["The plasma frequency is 1.54 eV in the ab plane and 1.87 along c, with a root mean square of 1.66. On their own k-mesh, these sums have 0.12 states per eV and atom at the Fermi level.", "The resistivity times λ is 87.9 × 10⁻¹⁶ Ω m² in the ab plane and 53.6 along c, with a harmonic mean of 72.4."]}, "run_times": {"this_property": ["r²SCAN single point with band energies, 6 runs (4 atoms, 800 k-points): from 14 s (bands at 114 k-points) to 42 s (bands at 725 k-points) on 4 vCPUs, summing to 2.5 min.", "r²SCAN single point with band energies (4 atoms, 800 k-points, bands at 1,881 k-points): 21 s on 16 vCPUs (AMD EPYC).", "BoltzTraP2, band interpolation and Boltzmann transport, 4 runs (4 atoms, 4 bands): from 5 s (114 irreducible k-points) to 26 s (1,881 irreducible k-points) on 4 vCPUs (AMD EPYC), summing to 46 s.", "Together these used 18 vCPU-minutes."]}}